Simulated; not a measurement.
{"material": "amorphous Al₆₁Hf₃₃Ti₆ oxide", "family": "amorphous high-κ oxides", "design": {"base": "Al", "second": "Ti", "second_percent": 6, "third": "Hf", "third_percent": 33, "fourth": null, "fourth_percent": 0, "nitrogen": 0}, "nominal_atomic_percent": {"Al": 22.63, "Hf": 12.24, "O": 62.89, "Ti": 2.23}, "method": "One cell of this glass, which learned potentials quenched from the melt and DFT then relaxed. One cell's values scatter about the glass's. Springs kept the hot anions from pairing. So fast a quench leaves more disorder than a real glass has, and the composition may really crystallise or unmix. VASP then calculated the cells in r²SCAN+rVV10 at one k-point, without spin. A cell counts as relaxed if no force is over 0.15 eV/Å. A learned potential proposes how the ions follow a strain or a field, and directions in which it slides are pinned. That can leave one cell's modulus a fifth too high. The moduli are Voigt's averages, an upper bound. Neighbours are counted within 1.32 times the cation's usual distance to its three nearest anions, and their means are over the cations. The mean bond length averages each kind of bond's median. The formation energy is from the elements' crystals and molecules, whose runs had their own cutoff and k-meshes, with no correction. The electrons' responses are plain r²SCAN's. The spectrum is of independent electrons on a finer mesh, with the empty bands raised by HSE06's shift. Tauc's line is fitted where α is 30,000 to 200,000 per cm, and no gap is given where it ends well below the cells' lowest transitions. The index is at 633 nm, from ε∞ in a finite field, with that spectrum's dispersion.", "check_against_measurements": {"summary": "Against measurements on dense films and bulk glasses of oxides and oxynitrides, this method's mean error, and its root-mean-square error in a change, were: density 1% low and 5% (45 cases); Young's modulus 18% low and 21% (29 cases); index 1% high and 3% (34 cases); dielectric constant κ 3% low and 37% (76 cases); Tauc gap 13% low and 23% (31 cases, and 1 with no value). Over amorphous materials of all sorts, they were 1% high and 2% for 50 bond lengths, and 1% high and 13% for 53 coordination numbers. No formation energy or thermal conductivity was compared.", "properties": {"density": {"bar": "met", "least_change_taken_as_resolved": "12%"}, "Young's modulus": {"bar": "missed, with an error in a change of 21% (23% among films), against a bar of 11% and 64% for predicting no change", "least_change_taken_as_resolved": "26%"}, "refractive index": {"bar": "missed, with an error in a change of 4.1% among films, against a bar of 3.5% and 19% for predicting no change", "least_change_taken_as_resolved": "7%"}, "dielectric constant κ": {"bar": "missed, with an error in a change of 37% (45% among films), against a bar of 15% and 90% for predicting no change", "least_change_taken_as_resolved": "57%"}, "Tauc gap": {"bar": "missed, with an error in a change of 23%, against a bar of 9% and 39% for predicting no change", "least_change_taken_as_resolved": "26%"}, "mean bond length": {"bar": "missed, with an error in a change of 2.7% among films, against a bar of 2% and 22% for predicting no change", "least_change_taken_as_resolved": "4%"}, "mean coordination number": {"bar": "missed, with an error in a change of 13% (15% among films), against a bar of 10% and 69% for predicting no change", "least_change_taken_as_resolved": "17%"}}}, "atoms_in_the_cell": {"Al": 22, "Hf": 12, "O": 61, "Ti": 2}, "density_g_per_cm3": 5.646, "youngs_modulus_gpa": 145.232, "mean_coordination": 5.167, "mean_bond_length_angstrom": 1.926, "formation_energy_ev_per_atom": -3.39, "bulk_modulus_gpa": 138.433, "shear_modulus_gpa": 54.799, "failures": [], "structure_from_the_learned_potential": {"cubic_cell_side_angstrom": 10.413, "positions_angstrom": {"Al": [[8.631, 2.82, 7.197], [4.981, 2.611, 5.043], [5.743, 5.189, 0.08], [7.397, 0.735, 3.332], [0.624, 4.314, 6.079], [8.391, 5.085, 4.825], [9.555, 10.404, 9.769], [3.095, 7.245, 10.18], [2.899, 4.221, 9.321], [4.57, 7.416, 2.104], [5.664, 5.308, 3.531], [6.448, 0.025, 9.834], [10.392, 7.772, 0.137], [2.049, 8.159, 5.394], [9.492, 5.347, 8.631], [7.423, 7.933, 1.584], [8.507, 2.59, 10.184], [2.532, 1.838, 2.857], [1.368, 9.518, 8.027], [1.676, 6.681, 7.828], [10.283, 10.211, 2.54], [7.393, 3.669, 1.983]], "Hf": [[7.269, 7.734, 9.031], [2.562, 5.011, 3.771], [6.774, 0.457, 6.447], [0.426, 4.312, 1.144], [9.952, 10.317, 5.523], [2.452, 9.922, 0.924], [6.871, 8.113, 4.652], [1.114, 1.978, 8.662], [5.13, 2.451, 1.046], [10.246, 6.996, 3.47], [4.459, 8.598, 7.475], [5.126, 2.768, 8.15]], "O": [[3.001, 2.912, 8.146], [8.671, 1.331, 6.192], [4.742, 1.401, 6.542], [6.773, 1.922, 2.177], [6.269, 7.129, 2.734], [9.204, 7.526, 1.72], [1.474, 0.498, 2.481], [8.084, 9.343, 5.749], [8.913, 3.685, 8.824], [0.417, 5.545, 7.403], [1.075, 7.975, 8.847], [1.434, 3.617, 9.998], [1.851, 3.422, 2.531], [2.927, 7.36, 6.755], [7.408, 4.468, 3.548], [3.0, 9.386, 4.646], [5.402, 3.836, 6.392], [0.044, 8.98, 3.815], [3.55, 1.372, 1.489], [1.766, 7.909, 0.79], [10.359, 0.222, 8.075], [10.395, 9.705, 0.83], [0.115, 2.931, 7.073], [9.173, 0.761, 3.507], [9.045, 8.608, 9.477], [3.828, 8.579, 9.342], [0.994, 5.754, 2.311], [7.228, 9.373, 3.037], [1.591, 6.795, 4.465], [7.008, 2.05, 7.784], [5.807, 4.732, 8.639], [5.763, 4.522, 1.802], [4.047, 6.322, 3.368], [8.559, 6.867, 4.536], [8.021, 4.297, 6.347], [4.409, 6.446, 0.612], [5.792, 7.085, 7.681], [4.302, 3.838, 10.251], [10.161, 1.755, 10.111], [5.534, 9.179, 5.747], [10.114, 4.827, 4.636], [4.536, 3.956, 3.934], [5.251, 1.306, 9.806], [3.97, 8.984, 1.745], [6.67, 8.97, 0.346], [7.989, 0.826, 10.043], [0.722, 8.829, 6.383], [1.259, 0.97, 5.497], [10.217, 5.891, 10.182], [6.34, 9.638, 8.237], [3.588, 1.699, 4.251], [2.712, 5.908, 9.04], [6.22, 6.133, 5.207], [8.138, 6.254, 7.974], [6.927, 3.379, 0.15], [2.936, 10.021, 7.265], [9.07, 3.487, 1.397], [6.421, 1.426, 4.666], [1.992, 0.287, 9.508], [2.254, 4.317, 5.54], [7.058, 6.486, 0.17]], "Ti": [[6.442, 5.358, 6.996], [2.992, 0.483, 5.574]]}}, "structure_relaxed_by_dft": {"cubic_cell_side_angstrom": 10.384, "positions_angstrom": {"Al": [[8.604, 2.814, 7.175], [4.971, 2.601, 5.035], [5.735, 5.172, 0.077], [7.377, 0.736, 3.319], [0.629, 4.287, 6.056], [8.385, 5.061, 4.808], [9.533, 10.381, 9.741], [3.081, 7.23, 10.144], [2.892, 4.216, 9.283], [4.559, 7.402, 2.097], [5.642, 5.303, 3.522], [6.422, 0.026, 9.824], [10.373, 7.746, 0.132], [2.043, 8.133, 5.373], [9.464, 5.337, 8.604], [7.404, 7.885, 1.571], [8.473, 2.585, 10.149], [2.515, 1.815, 2.854], [1.358, 9.494, 8.008], [1.67, 6.666, 7.791], [10.255, 10.169, 2.535], [7.366, 3.666, 1.974]], "Hf": [[7.245, 7.72, 9.001], [2.545, 4.99, 3.765], [6.758, 0.459, 6.434], [0.426, 4.286, 1.141], [9.918, 10.28, 5.521], [2.46, 9.891, 0.913], [6.847, 8.089, 4.64], [1.12, 1.981, 8.632], [5.097, 2.462, 1.068], [10.22, 6.967, 3.461], [4.442, 8.595, 7.464], [5.124, 2.764, 8.154]], "O": [[2.996, 2.899, 8.119], [8.645, 1.333, 6.165], [4.738, 1.399, 6.539], [6.755, 1.917, 2.162], [6.255, 7.094, 2.732], [9.184, 7.503, 1.717], [1.471, 0.477, 2.484], [8.066, 9.305, 5.747], [8.884, 3.68, 8.794], [0.41, 5.529, 7.369], [1.084, 7.951, 8.83], [1.435, 3.609, 9.963], [1.84, 3.399, 2.523], [2.929, 7.347, 6.734], [7.386, 4.465, 3.536], [2.989, 9.358, 4.617], [5.398, 3.824, 6.376], [0.049, 8.947, 3.816], [3.517, 1.37, 1.467], [1.764, 7.873, 0.803], [10.318, 0.224, 8.032], [10.375, 9.676, 0.823], [0.112, 2.915, 7.05], [9.149, 0.755, 3.498], [9.026, 8.586, 9.444], [3.811, 8.588, 9.337], [0.999, 5.735, 2.299], [7.206, 9.346, 3.034], [1.578, 6.754, 4.475], [6.999, 2.045, 7.779], [5.782, 4.732, 8.615], [5.736, 4.513, 1.801], [4.021, 6.307, 3.349], [8.539, 6.839, 4.541], [8.002, 4.283, 6.324], [4.408, 6.44, 0.598], [5.762, 7.073, 7.666], [4.288, 3.83, 10.218], [10.13, 1.759, 10.082], [5.513, 9.164, 5.734], [10.103, 4.79, 4.604], [4.522, 3.939, 3.922], [5.23, 1.304, 9.794], [3.976, 8.977, 1.762], [6.647, 8.935, 0.347], [7.963, 0.821, 10.029], [0.722, 8.79, 6.369], [1.256, 0.977, 5.467], [10.186, 5.873, 10.154], [6.323, 9.621, 8.221], [3.594, 1.684, 4.229], [2.71, 5.898, 9.0], [6.176, 6.122, 5.189], [8.112, 6.244, 7.942], [6.887, 3.379, 0.133], [2.917, 9.996, 7.236], [9.032, 3.482, 1.385], [6.406, 1.426, 4.653], [1.967, 0.28, 9.468], [2.265, 4.278, 5.536], [7.055, 6.464, 0.177]], "Ti": [[6.414, 5.348, 6.968], [2.983, 0.481, 5.546]]}}, "run_times": ["melt and quench on the learned potential PET-MAD-S 1.6 (with VASP's single points, to correct its pressure), 6 runs (97 to 100 atoms): 6,306 to 8,208 s each on 4 vCPUs (AMD EPYC).", "r²SCAN+rVV10 relaxation in VASP, 6 runs (97 to 100 atoms): 224 to 560 s each on 16 vCPUs (AMD EPYC, Intel Xeon).", "r²SCAN response to a field in VASP, 4 runs (97 to 100 atoms): 687 to 1,494 s each on 16 vCPUs (AMD EPYC, Intel Xeon).", "r²SCAN+rVV10 force constants in VASP, 4 runs (97 to 100 atoms): 517 to 817 s each on 16 vCPUs (AMD EPYC, Intel Xeon).", "r²SCAN+rVV10 elastic constants in VASP, 6 runs (97 to 100 atoms): 1,036 to 1,247 s each on 16 vCPUs (AMD EPYC, Intel Xeon).", "HSE06 levels in VASP, 4 runs (97 to 100 atoms): 128 to 271 s each on 16 vCPUs (AMD EPYC, Intel Xeon).", "r²SCAN optical spectrum in VASP, 4 runs (97 to 100 atoms): 459 to 897 s each on 16 vCPUs (AMD EPYC, Intel Xeon)."]}